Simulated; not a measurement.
{"formula": "BiGaO3", "space_group": "Cm", "property": "second-order optical susceptibility", "method": {"name": "r²SCAN perturbation theory to third order, for the electrons at low frequency with the ions held", "program": "The DFT code, with our own scripts for the figures over directions", "known_error": "In our tests on 17 crystals with gaps over 1.5 eV in r²SCAN, a main entry was typically 15% from the one measured with infrared light and at worst 3 times it, in NaNO₂, and small entries were far rougher."}, "notes": ["The response has local fields but no excitons, and keeps r²SCAN's own gap, which is about 2.8 eV on its k-mesh, though a mesh can miss the band edges.", "d is half of χ⁽²⁾, in Voigt's notation with x along a, y along b and z normal to both. Symmetry, and Kleinman's at low frequency, gives the entries that aren't listed, and all change sign in the inverted crystal.", "A powder's d is Kurtz and Perry's root mean square over orientations, which ignores phase matching. The largest d is a size, without its sign.", "Where a cation has a lone pair, as Pb, Bi and Sn can, r²SCAN can greatly overstate the polar distortion, as it did in PbTiO₃ and Sn₂P₂S₆.", "The tests that give the known error had no compound of Bi.", "The values leave out spin–orbit coupling.", "The remaining notes are on the crystal's structure and ground state.", "With spin–orbit coupling a gap in r²SCAN is usually too narrow, so it needn't be nearer the real one than the gap without."], "caution": "The crystal's structure or ground state is in some doubt; see the notes after the results.", "structure": {"cell": {"a": 5.256, "b": 5.232, "c": 4.744, "beta": 92.81}, "sites": [["Bi", "2a", 0, 0, 0], ["Ga", "2a", 0.4519, 0, 0.5629], ["O", "2a", 0.4249, 0, 0.178], ["O", "4b", 0.1993, 0.247, 0.6998]], "relaxed_in": "r²SCAN", "starting_structure": "a calculated one from the Open Quantum Materials Database"}, "values": {"powder_d_pm_per_V": 7.58, "largest_d_with_pump_and_harmonic_polarised_alike_pm_per_V": 12.4, "light_polarised_for_that_d": "at θ = 80° from z and φ = 132° from x", "d_pm_per_V": {"d11": -8.49, "d12": -8.31, "d32": 3.88, "d33": 2.04, "d13": 1.01, "d31": 0.41}, "refractive_indices_for_light_polarised": {"at θ = 13° from z and φ = 180° from x": 2.109, "at θ = 77° from z and φ = 0° from x": 2.32, "along b": 2.322}, "miller_ratio_pm_per_V": 0.112}, "ground_state": {"method": "r²SCAN", "program": "dft", "energy_above_hull_meV_per_atom": 28, "magnetic_order": "none"}, "notes_on_the_results": {"notes": ["Miller's ratio is the powder's d over the cube of the mean linear susceptibility. The run bounds its own numerical error at 0.01 pm/V in an entry of d.", "The remaining notes are on the crystal's structure and ground state.", "The crystal's relaxation moved far from the starting structure.", "Another structure of this formula, a measured one (COD 4002370) in space group Pcca, lies 13 meV per atom below the crystal.", "Without spin–orbit coupling, a wide gap in r²SCAN of an oxide of Bi is typically within about 10% of the measured edge of absorption."]}, "run_times": {"this_property": ["r²SCAN DFPT Raman tensors and χ⁽²⁾ with their ground state (5 atoms, 100 k-points, 384-point k-mesh for the density and further k-points of its own for the field's response): 39 s on 16 vCPUs (AMD EPYC)."]}}